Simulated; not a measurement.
{"formula": "K4Au2IBr", "space_group": "P2/m", "property": "spin–orbit splittings at the band edges", "method": {"name": "r²SCAN with spin–orbit coupling", "program": "dft", "known_error": "In our tests on 11 semiconductors with no atom heavier than tellurium, r²SCAN's split-off energies were typically 5% under the measured ones (in Carrier and Wei, arXiv:cond-mat/0403409), while its gaps are usually too narrow, and its spin splittings have had only one test against measurement (Sakano et al., arXiv:1205.3005)."}, "notes": ["The bands, and so the gap, were made self-consistent with spin–orbit coupling, with no atom moved.", "The crystal has an inversion, which with time reversal keeps every level twofold, so no band's spins are split.", "Coordinates of k are in the reciprocal axes of the conventional cell.", "The remaining notes are on the crystal's structure and ground state.", "In our tests on compounds of Rh, Ir, Pd, Pt or Au with oxygen or a halogen, the gap in r²SCAN+rVV10 was typically 30 to 50% narrower than HSE06's, which may itself be too wide."], "values": {"r²SCAN_gap_without_the_coupling_eV": 3.01, "r²SCAN_gap_with_the_coupling_eV": 2.91, "valence_top_at": "zone-boundary point k = (0.5, 0.5, 0)", "conduction_bottom_at": "zone-boundary point k = (0.5, 0.5, 0)", "valence_spin_splitting_meV": 0, "valence_spin_splitting_coefficient_α_eV_Å": 0, "conduction_spin_splitting_meV": 0, "conduction_spin_splitting_coefficient_α_eV_Å": 0}, "structure": {"cell": {"a": 8.166, "b": 4.712, "c": 8.226, "beta": 109.3}, "sites": [["K", "2m", 0.2618, 0, 0.7578], ["K", "2n", 0.2585, 0.5, 0.2488], ["Au", "1a", 0, 0, 0], ["Au", "1e", 0.5, 0.5, 0], ["I", "1f", 0, 0.5, 0.5], ["Br", "1g", 0.5, 0, 0.5]], "relaxed_in": "r²SCAN+rVV10", "starting_structure": "a calculated one from the Alexandria database"}, "ground_state": {"method": "r²SCAN+rVV10", "program": "dft", "energy_above_hull_meV_per_atom": 78, "magnetic_order": "none"}, "notes_on_the_results": {"notes": ["Without the coupling, neither edge is a threefold level that lies clear of the other bands, so no split-off energy is given."]}, "run_times": {"this_property": ["r²SCAN single point, 2 runs (8 atoms): 13 s (32 k-points) and 17 s (120 k-points) on 4 vCPUs (Intel Xeon).", "r²SCAN single point with band energies, 2 runs (8 atoms, 32 k-points): 15 s (bands at 17 k-points) and 20 s (bands at 89 k-points) on 4 vCPUs (Intel Xeon).", "r²SCAN+SOC single point with band energies (8 atoms, 32 k-points, with a search for the band edges over many further k-points): 11 s on 16 vCPUs (Intel Xeon).", "Together these used 7.3 vCPU-minutes."]}}